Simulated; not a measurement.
{"formula": "ScRuRhGe", "space_group": "F-43m", "property": "optical response and colour of a metal", "method": {"name": "r²SCAN", "program": "dft", "known_error": "In our tests on 21 metals, its reflectance near 633 nm missed the measured one by 4 percentage points in the median, but by 19 to 28 in copper, TiN and AuAl₂, and in an earlier test by 38 in VN."}, "notes": ["The spectrum is that of independent particles, without local fields or spin–orbit coupling. The free electrons' damping isn't calculated, but taken as 0.1 eV. The transitions between bands are smeared by 0.1 eV, and their lifetimes, which would smooth peaks and dips, are left out.", "A reflectance is a flat surface's at normal incidence, and the colour is that of its mirror reflection in daylight. They and ε are means over polarisations. The film is free-standing and has that mean ε, and the sunlight is AM1.5G. The sphere is far smaller than the wavelength, and a value for a range is a mean over photon energy. The dip is the lowest clear local minimum from 390 to 750 nm, and its place is only rough.", "The lowest plasmon is taken as the first energy at which ε₁ rises through zero with an ε₂ under 2, or under 5 if that zero is sharp. The strongest peak of energy loss can lie far higher. Over 8 eV ε₁ often grazes zero, so the plasmon can be many eV wide, and another zero could have counted. Its energy hasn't been tested against measurement."], "values": {"unscreened_plasma_energy_of_free_electrons_eV": 1.82, "lowest_plasmon_eV": 15.85, "interband_onset_eV": null, "reflectance_percent": {"450 nm": 42, "550 nm": 51, "633 nm": 53, "650 nm": 52}, "permittivity_at_633_nm": {"ε1": 10, "ε2": 25}, "dip_in_reflectance": {"wavelength_nm": 440, "reflectance_percent": 41}, "interband_ε2": {"0.5 eV": 27, "0.75 eV": 20, "1 eV": 23, "1.25 eV": 25, "1.5 eV": 24, "2 eV": 24, "3 eV": 14, "5 eV": 16}, "colour_CIELAB": {"L*": 76, "a*": 1, "b*": 8, "C*": 8}, "sunlight_absorbed_by_an_opaque_piece_percent": 50, "daylight_through_a_10_nm_film_percent": 22, "absorption_of_a_small_sphere_in_water_um2_per_um3": {"400 to 700 nm": 11, "700 to 1350 nm": 3.3}, "mean_interband_ε2_from_800_to_2500_nm": 23}, "structure": {"cell": {"a": 6.161}, "sites": [["Sc", "4a", 0, 0, 0], ["Ru", "4c", 0.25, 0.25, 0.25], ["Rh", "4d", 0.75, 0.75, 0.75], ["Ge", "4b", 0.5, 0.5, 0.5]], "relaxed_in": "r²SCAN", "starting_structure": "a calculated one from the Alexandria database"}, "ground_state": {"method": "r²SCAN", "program": "dft", "energy_above_hull_meV_per_atom": 0, "magnetic_order": "none"}, "notes_on_the_results": {"notes": ["The mean ε₁ first rises through zero at 0.23 eV, but with an ε₂ of 42 that is too damped to count as a plasmon. The lowest zero that is sharp, or has little loss, is the plasmon at 15.85 eV.", "Up to 8 eV, the mean ε₂ of the transitions between bands has local peaks of 27 at 0.5 eV, 26 at 1.2 eV, 18 at 3.5 eV and 21 at 4.6 eV. It is already over 1 at 0.3 eV, the lowest energy that is looked at, so no onset is given. A clear window, in which it stays under 1 just above the plasmon, is looked for only where the plasmon lies under 5 eV.", "Between 0.5 and 5 eV, a small sphere of it in water absorbs with its most prominent peak at 3.80 eV, where its cross-section for each volume is 22 μm² per μm³ and ε is 3.8 + 14i. By 5 eV that cross-section has risen further, to 34. The sphere's plasmon needs ε₁ near −3.5 and a small ε₂."]}, "run_times": {"this_property": ["r²SCAN single point with independent-particle optics (4 atoms, 1,024 k-points, 34 empty bands): 2.2 min on 4 vCPUs (AMD EPYC)."]}}